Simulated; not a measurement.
{"formula": "Sc2MnCo5B2", "space_group": "P4/mbm", "property": "altermagnetism and spin splitting", "method": {"name": "r²SCAN", "program": "The DFT code and BoltzTraP2 26.3.1", "known_error": "Its classing of a given order agreed with a second analysis for all 137 antiferromagnets in our tests, and r²SCAN overstated the largest splitting by 40% in the one metal that we set against photoemission (Yang et al., arXiv:2405.12575)."}, "notes": ["The remaining notes are on the crystal's structure and ground state.", "r²SCAN puts the magnetic metals Cr, Fe and Co too low in energy beside many of their compounds, so one that has been made can seem unstable, most of all where that element is among its competing phases.", "r²SCAN can give a metal moments that are too large, or that the real one lacks, and can choose the wrong order."], "caution": "Some of these results are doubtful; see the notes after them.", "structure": {"cell": {"a": 8.73, "c": 2.945}, "sites": [["Sc", "4g", 0.1761, 0.6761, 0], ["Mn", "2a", 0, 0, 0], ["Co", "2c", 0, 0.5, 0.5], ["Co", "8j", 0.0684, 0.2227, 0.5], ["B", "4g", 0.3796, 0.8796, 0]], "relaxed_in": "r²SCAN", "starting_structure": "a guess, made by putting other elements into another crystal's structure, and relaxing or resizing it with learned potentials"}, "values": {"is_altermagnet": true, "largest_spin_moment_within_a_sphere_μB": 3.4, "wave_type": "d", "mean_splitting_in_the_top_1_eV_of_filled_states_eV": 0.014, "mean_splitting_in_the_bottom_1_eV_of_empty_states_eV": 0.033, "largest_splitting_in_those_filled_states_eV": 0.137, "largest_spin_polarisation_of_a_current_percent": null, "is_clearly_below_other_sorts_of_order": false, "best_other_order_less_best_altermagnet_meV_per_magnetic_atom": 0.9}, "ground_state": {"method": "r²SCAN", "program": "dft", "energy_above_hull_meV_per_atom": 11, "magnetic_order": "antiferromagnetic", "kind_of_order_is_decided_in_this_method": false}, "notes_on_the_results": {"notes": ["Those differ slightly, which adds to the error of any difference between the runs, and can by itself fail a check.", "In the calculated order, spins are opposed in half of the Co1–Co2 pairs at 2.49 Å and in none of the Co2–Mn pairs at 2.51 Å. An element's sites are numbered as they come in the structure. The real crystal's pattern can be another.", "It is an altermagnet, of d-wave type. No translation or inversion takes one spin's atoms to the other's, but a twofold screw rotation does. So the two spins' bands are split, with a sign that changes across two surfaces through Γ. Of the orders that were searched, the best that isn't an altermagnet lies within 4 meV per Mn or Co atom of it, which is too close to rank. That compares the best order of each sort on the structure and k-points of the search's rougher runs, and so leaves out what each gains by relaxing. An order that alternates from cell to cell is no altermagnet. For each of the 7 distinct ways to double the cell, the one that is most like this order was also run, with no atom moved from this order's own relaxed structure. The lowest of those, which alternates across the (100) planes, lies within 4 meV per Mn or Co atom of it, which is too close to rank. The energy that is given for the best other order counts the lowest of the doubled cells too.", "The splittings leave out spin–orbit coupling, and are between each band and the same band of the other spin at its k-point. A mean splitting is over a mesh of 1,009 k-points that is skewed to keep off the planes where symmetry allows no splitting. The largest splitting found in the top 1 eV of the filled states is 0.14 eV, between −0.64 and −0.51 eV from the Fermi level, at a point near k = (0.33, 0.17, 0). Bands are paired in order of energy, which understates a splitting where they cross. By BoltzTraP2, at 300 K and with one relaxation time for both spins, a current is polarised by 1% at most, which is less than the k-mesh resolves. Here k is in the reciprocal axes of the conventional cell.", "The remaining notes are on the crystal's structure and ground state.", "The magnetic order is undecided, since the lowest states are too close to rank with confidence.", "In its magnetic order, a distortion strains the crystal by up to 0.2%, which is averaged out in the structure that is given."]}, "run_times": {"this_property": ["r²SCAN single point with band energies, 2 runs (20 atoms, 384 k-points, bands at 252 k-points, spin-polarised): 54 s to 2.1 min each on 16 vCPUs.", "BoltzTraP2, band interpolation and Boltzmann transport for one spin (20 atoms, 9 bands, 266 irreducible k-points): 3 s on 16 vCPUs (AMD EPYC).", "r²SCAN single point, 6 runs (spin-polarised): from 45 s (20 atoms, 320 k-points) to 4.1 min (40 atoms, 160 k-points) on 16 vCPUs, summing to 14 min.", "r²SCAN single point, with its SCF unconverged, 2 runs (40 atoms, 160 k-points, spin-polarised): 34 to 41 min each on 16 vCPUs (Intel Xeon).", "r²SCAN single point, 2 runs (40 atoms, 160 k-points, spin-polarised): 28 to 31 min each on 32 vCPUs (Intel Xeon).", "Together these used 56 vCPU-hours."]}}